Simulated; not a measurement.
{"material": "Si₀.₂₅Ge₀.₇₅/Si₀.₁₂₅Ge₀.₈₇₅ on Si₀.₂₅Ge₀.₇₅(001)", "family": "junctions of silicon, germanium and tin", "design": {"substrate": "Si0.25Ge0.75", "face": "001", "first": "Si0.25Ge0.75", "second": "Si0.125Ge0.875"}, "junction": "Si₀.₂₅Ge₀.₇₅/Si₀.₁₂₅Ge₀.₈₇₅ on Si₀.₂₅Ge₀.₇₅(001)", "substrate": "Si0.25Ge0.75", "face": "001", "method": "VASP. Each layer is strained to the substrate's lattice and relaxed in r²SCAN+rVV10. Its band edges are HSE06's, plus the shift that spin–orbit coupling gives the valence edge in r²SCAN. A superlattice of the two, relaxed in r²SCAN, lines them up. An alloy's conduction edge is the centre of its lowest unfolded valley. Its valence edge comes from the centre of its cell's three top levels, split again by the standard three-band formula, with its parents' calculated splitting under this strain and the cell's own strength of spin–orbit coupling.", "check_against_measurements": {"summary": "Against 19 measured junctions on (001), the barrier for holes missed by 0.10 eV on average, which passed narrowly. Most were measured by only one laboratory each, 17 have pure silicon as one side, and only three differ in tin, by up to 10%. The four barriers for electrons all join silicon to alloys with at most 35% germanium, so those in germanium-rich or tin alloys are unchecked, as are junctions of germanium with its tin alloys, the (110) face and the gaps.", "properties": {"barrier for holes": {"bar": "met", "least_change_taken_as_resolved": "0.2 eV"}, "barrier for electrons": {"bar": "missed, with only four measured junctions against the six needed, though those were 0.05 eV off on average", "least_change_taken_as_resolved": "0.2 eV"}}}, "limits": "The atoms are at rest and the interfaces abrupt. Each layer is taken as coherent and uniform, whether or not it could be grown so. This method's gaps are mostly too small, by up to about 0.3 eV in cubic III–V compounds, 0.5 in cubic II–VI ones and 0.9 in ZnO, so it can close a narrow gap that is really open. Against the centre of the top levels in cells of 256 atoms, in r²SCAN without spin–orbit coupling, an alloy's valence edge was mostly within 0.04 eV, but up to 0.12 too low in alloys of very unlike anions, whose highest, partly localised level lay up to 0.18 above it. The small cell also mixes the valleys, so the conduction edge can lie 0.3 eV above the cell's lowest level, and is then uncertain by about 0.1.", "definition": "A barrier is the step in energy that a carrier meets in passing from the first layer into the second, as the mean of the superlattice's two interfaces. For electrons it is the second layer's conduction edge less the first's, and for holes the first layer's valence edge less the second's.", "barriers_eV": {"HSE06": {"electrons": 0.058, "holes": -0.117}, "HSE06 with spin–orbit coupling": {"electrons": 0.058, "holes": -0.126}}, "alignment_as_calculated": "of type II, with electrons in the first layer and holes in the second, whose edges lie 0.80 eV apart, though its smaller barrier is near enough to zero for the method's error to change the type", "first_layer": {"material": "Si0.25Ge0.75", "cell": "one special quasirandom structure of 32 atoms", "unstrained_a_by_Vegards_law_A": 5.596, "mean_strain_in_plane_percent": 0.0, "strain_along_growth_axis_percent": -0.19, "mean_tensile_stress_in_plane_GPa": 0.2, "mean_bond_lengths_A": {"Ge–Ge": 2.441, "Si–Ge": 2.403, "Si–Si": 2.367}, "band_gap_eV": {"HSE06": 1.003, "HSE06 with spin–orbit coupling": 0.925}, "HSE06_valleys_above_conduction_edge_eV": {"Δ": [0.05, 0.04, 0.0], "X": [0.18, 0.15, 0.09], "L": [0.11, 0.12, 0.1, 0.13], "Γ": [0.69]}, "splitting_of_top_two_valence_bands_from_its_parents_under_this_strain_eV": 0.0, "small_cells_own_highest_level_above_the_valence_edge_eV": 0.003, "structure_before_relaxing": {"cell_A": [[7.914, 0.0, 0.0], [0.0, 7.914, 0.0], [0.0, 0.0, 11.192]], "symbols": ["Ge", "Ge", "Ge", "Ge", "Si", "Ge", "Ge", "Ge", "Ge", "Ge", "Ge", "Ge", "Si", "Si", "Ge", "Ge", "Ge", "Ge", "Ge", "Si", "Ge", "Ge", "Ge", "Ge", "Ge", "Ge", "Si", "Ge", "Si", "Ge", "Si", "Si"], "positions_A": [[0.0, 0.0, 0.7], [1.978, 0.0, 2.098], [1.978, 1.978, 3.498], [0.0, 1.978, 4.896], [0.0, 0.0, 6.296], [1.978, 0.0, 7.694], [1.978, 1.978, 9.094], [0.0, 1.978, 10.492], [0.0, 3.957, 0.7], [1.978, 3.957, 2.098], [1.978, 5.935, 3.498], [0.0, 5.935, 4.896], [0.0, 3.957, 6.296], [1.978, 3.957, 7.694], [1.978, 5.935, 9.094], [0.0, 5.935, 10.492], [3.957, 0.0, 0.7], [5.935, 0.0, 2.098], [5.935, 1.978, 3.498], [3.957, 1.978, 4.896], [3.957, 0.0, 6.296], [5.935, 0.0, 7.694], [5.935, 1.978, 9.094], [3.957, 1.978, 10.492], [3.957, 3.957, 0.7], [5.935, 3.957, 2.098], [5.935, 5.935, 3.498], [3.957, 5.935, 4.896], [3.957, 3.957, 6.296], [5.935, 3.957, 7.694], [5.935, 5.935, 9.094], [3.957, 5.935, 10.492]]}, "structure_after_relaxing": {"cell_A": [[7.914, 0.0, 0.0], [0.0, 7.914, 0.0], [0.0, 0.0, 11.171]], "symbols": ["Ge", "Ge", "Ge", "Ge", "Si", "Ge", "Ge", "Ge", "Ge", "Ge", "Ge", "Ge", "Si", "Si", "Ge", "Ge", "Ge", "Ge", "Ge", "Si", "Ge", "Ge", "Ge", "Ge", "Ge", "Ge", "Si", "Ge", "Si", "Ge", "Si", "Si"], "positions_A": [[-0.004, -0.005, 0.7], [1.989, -0.004, 2.1], [2.006, 1.983, 3.525], [-0.0, 1.983, 4.945], [-0.008, -0.012, 6.29], [1.959, -0.006, 7.651], [1.974, 2.008, 9.035], [-0.0, 1.987, 10.468], [-0.008, 3.963, 0.706], [1.984, 3.962, 2.094], [1.974, 5.932, 3.51], [-0.024, 5.93, 4.917], [0.017, 3.968, 6.311], [1.984, 3.962, 7.631], [2.005, 5.904, 9.051], [-0.023, 5.928, 10.438], [3.963, -0.035, 0.668], [5.927, -0.027, 2.13], [5.909, 1.987, 3.533], [3.957, 2.009, 4.921], [3.965, 0.02, 6.262], [5.955, -0.028, 7.68], [5.94, 1.983, 9.057], [3.958, 1.982, 10.46], [3.967, 3.992, 0.674], [5.931, 3.985, 2.125], [5.938, 5.928, 3.517], [3.979, 5.905, 4.894], [3.938, 3.94, 6.284], [5.928, 3.983, 7.657], [5.91, 5.93, 9.072], [3.979, 5.932, 10.431]]}}, "second_layer": {"material": "Si0.125Ge0.875", "cell": "one special quasirandom structure of 32 atoms", "unstrained_a_by_Vegards_law_A": 5.623, "mean_strain_in_plane_percent": -0.48, "strain_along_growth_axis_percent": 0.26, "mean_tensile_stress_in_plane_GPa": -0.6, "mean_bond_lengths_A": {"Ge–Ge": 2.439, "Si–Ge": 2.401, "Si–Si": 2.364}, "band_gap_eV": {"HSE06": 0.943, "HSE06 with spin–orbit coupling": 0.856}, "HSE06_valleys_above_conduction_edge_eV": {"L": [0.02, 0.0, 0.01, 0.01], "Δ": [0.04, 0.04, 0.1], "X": [0.21, 0.17, 0.2], "Γ": [0.38]}, "splitting_of_top_two_valence_bands_from_its_parents_under_this_strain_eV": 0.044, "small_cells_own_highest_level_above_the_valence_edge_eV": -0.002, "structure_before_relaxing": {"cell_A": [[7.914, 0.0, 0.0], [0.0, 7.914, 0.0], [0.0, 0.0, 11.297]], "symbols": ["Si", "Si", "Ge", "Ge", "Ge", "Ge", "Ge", "Ge", "Ge", "Ge", "Ge", "Ge", "Ge", "Ge", "Ge", "Ge", "Ge", "Ge", "Ge", "Si", "Ge", "Ge", "Ge", "Si", "Ge", "Ge", "Ge", "Ge", "Ge", "Ge", "Ge", "Ge"], "positions_A": [[0.0, 0.0, 0.706], [1.978, 0.0, 2.118], [1.978, 1.978, 3.53], [0.0, 1.978, 4.942], [0.0, 0.0, 6.355], [1.978, 0.0, 7.767], [1.978, 1.978, 9.179], [0.0, 1.978, 10.591], [0.0, 3.957, 0.706], [1.978, 3.957, 2.118], [1.978, 5.935, 3.53], [0.0, 5.935, 4.942], [0.0, 3.957, 6.355], [1.978, 3.957, 7.767], [1.978, 5.935, 9.179], [0.0, 5.935, 10.591], [3.957, 0.0, 0.706], [5.935, 0.0, 2.118], [5.935, 1.978, 3.53], [3.957, 1.978, 4.942], [3.957, 0.0, 6.355], [5.935, 0.0, 7.767], [5.935, 1.978, 9.179], [3.957, 1.978, 10.591], [3.957, 3.957, 0.706], [5.935, 3.957, 2.118], [5.935, 5.935, 3.53], [3.957, 5.935, 4.942], [3.957, 3.957, 6.355], [5.935, 3.957, 7.767], [5.935, 5.935, 9.179], [3.957, 5.935, 10.591]]}, "structure_after_relaxing": {"cell_A": [[7.914, 0.0, 0.0], [0.0, 7.914, 0.0], [0.0, 0.0, 11.275]], "symbols": ["Si", "Si", "Ge", "Ge", "Ge", "Ge", "Ge", "Ge", "Ge", "Ge", "Ge", "Ge", "Ge", "Ge", "Ge", "Ge", "Ge", "Ge", "Ge", "Si", "Ge", "Ge", "Ge", "Si", "Ge", "Ge", "Ge", "Ge", "Ge", "Ge", "Ge", "Ge"], "positions_A": [[0.026, 0.005, 0.732], [1.961, 0.008, 2.092], [2.002, 1.946, 3.516], [0.004, 1.975, 4.925], [-0.0, 0.006, 6.349], [1.987, 0.01, 7.753], [2.003, 1.975, 9.192], [0.005, 1.947, 10.6], [-0.0, 3.952, 0.712], [1.987, 3.948, 2.114], [1.978, 5.966, 3.487], [0.005, 5.939, 4.927], [0.005, 3.951, 6.343], [1.983, 3.948, 7.758], [1.979, 5.939, 9.161], [0.005, 5.966, 10.6], [3.93, 0.027, 0.705], [5.955, 0.008, 2.092], [5.911, 1.973, 3.54], [3.952, 1.97, 4.919], [3.956, 0.029, 6.319], [5.926, 0.009, 7.752], [5.912, 1.97, 9.197], [3.954, 1.973, 10.578], [3.956, 3.93, 0.681], [5.926, 3.949, 2.115], [5.934, 5.941, 3.512], [3.951, 5.945, 4.92], [3.952, 3.93, 6.312], [5.931, 3.948, 7.758], [5.936, 5.944, 9.167], [3.954, 5.941, 10.576]]}}, "superlattice_before_relaxing": {"cell_A": [[7.914, 0.0, 0.0], [0.0, 7.914, 0.0], [0.0, 0.0, 33.67]], "symbols": ["Ge", "Ge", "Ge", "Ge", "Si", "Ge", "Ge", "Ge", "Ge", "Ge", "Ge", "Ge", "Si", "Si", "Ge", "Ge", "Ge", "Ge", "Ge", "Si", "Ge", "Ge", "Ge", "Ge", "Ge", "Ge", "Si", "Ge", "Si", "Ge", "Si", "Si", "Ge", "Ge", "Ge", "Ge", "Ge", "Ge", "Ge", "Ge", "Ge", "Ge", "Ge", "Si", "Ge", "Ge", "Si", "Ge", "Si", "Si", "Ge", "Ge", "Ge", "Ge", "Ge", "Ge", "Ge", "Ge", "Ge", "Ge", "Ge", "Ge", "Ge", "Ge", "Ge", "Ge", "Ge", "Si", "Ge", "Ge", "Ge", "Si", "Ge", "Ge", "Ge", "Ge", "Ge", "Ge", "Ge", "Ge", "Si", "Si", "Ge", "Ge", "Ge", "Ge", "Ge", "Ge", "Ge", "Ge", "Ge", "Si", "Ge", "Ge", "Ge", "Ge"], "positions_A": [[7.91, 7.909, 0.7], [1.989, 7.91, 2.1], [2.006, 1.983, 3.525], [7.913, 1.983, 4.945], [7.906, 7.902, 6.29], [1.959, 7.908, 7.651], [1.974, 2.008, 9.035], [7.914, 1.987, 10.468], [7.906, 3.963, 0.706], [1.984, 3.962, 2.094], [1.974, 5.932, 3.51], [7.89, 5.93, 4.917], [0.017, 3.968, 6.311], [1.984, 3.962, 7.631], [2.005, 5.904, 9.051], [7.891, 5.928, 10.438], [3.963, 7.879, 0.668], [5.927, 7.887, 2.13], [5.909, 1.987, 3.533], [3.957, 2.009, 4.921], [3.965, 0.02, 6.262], [5.955, 7.886, 7.68], [5.94, 1.983, 9.057], [3.958, 1.982, 10.46], [3.967, 3.992, 0.674], [5.931, 3.985, 2.125], [5.938, 5.928, 3.517], [3.979, 5.905, 4.894], [3.938, 3.94, 6.284], [5.928, 3.983, 7.657], [5.91, 5.93, 9.072], [3.979, 5.932, 10.431], [7.91, 7.909, 11.871], [1.989, 7.91, 13.271], [2.006, 1.983, 14.697], [7.913, 1.983, 16.116], [7.906, 3.963, 11.877], [1.984, 3.962, 13.265], [1.974, 5.932, 14.682], [7.89, 5.93, 16.088], [3.963, 7.879, 11.839], [5.927, 7.887, 13.302], [5.909, 1.987, 14.704], [3.957, 2.009, 16.092], [3.967, 3.992, 11.845], [5.931, 3.985, 13.297], [5.938, 5.928, 14.688], [3.979, 5.905, 16.066], [0.026, 0.005, 17.489], [1.961, 0.008, 18.849], [2.002, 1.946, 20.273], [0.004, 1.975, 21.682], [7.914, 0.006, 23.106], [1.987, 0.01, 24.51], [2.003, 1.975, 25.949], [0.005, 1.947, 27.357], [7.914, 3.952, 17.468], [1.987, 3.948, 18.871], [1.978, 5.966, 20.243], [0.005, 5.939, 21.684], [0.005, 3.951, 23.1], [1.983, 3.948, 24.515], [1.979, 5.939, 25.918], [0.005, 5.966, 27.357], [3.93, 0.027, 17.462], [5.955, 0.008, 18.848], [5.911, 1.973, 20.297], [3.952, 1.97, 21.676], [3.956, 0.029, 23.076], [5.926, 0.009, 24.509], [5.912, 1.97, 25.954], [3.954, 1.973, 27.335], [3.956, 3.93, 17.438], [5.926, 3.949, 18.872], [5.934, 5.941, 20.269], [3.951, 5.945, 21.677], [3.952, 3.93, 23.069], [5.931, 3.948, 24.514], [5.936, 5.944, 25.923], [3.954, 5.941, 27.333], [0.026, 0.005, 28.765], [1.961, 0.008, 30.124], [2.002, 1.946, 31.548], [0.004, 1.975, 32.958], [7.914, 3.952, 28.744], [1.987, 3.948, 30.146], [1.978, 5.966, 31.519], [0.005, 5.939, 32.96], [3.93, 0.027, 28.737], [5.955, 0.008, 30.124], [5.911, 1.973, 31.572], [3.952, 1.97, 32.952], [3.956, 3.93, 28.713], [5.926, 3.949, 30.147], [5.934, 5.941, 31.544], [3.951, 5.945, 32.952]]}, "superlattice_after_relaxing": {"cell_A": [[7.914, 0.0, 0.0], [0.0, 7.914, 0.0], [0.0, 0.0, 33.67]], "symbols": ["Ge", "Ge", "Ge", "Ge", "Si", "Ge", "Ge", "Ge", "Ge", "Ge", "Ge", "Ge", "Si", "Si", "Ge", "Ge", "Ge", "Ge", "Ge", "Si", "Ge", "Ge", "Ge", "Ge", "Ge", "Ge", "Si", "Ge", "Si", "Ge", "Si", "Si", "Ge", "Ge", "Ge", "Ge", "Ge", "Ge", "Ge", "Ge", "Ge", "Ge", "Ge", "Si", "Ge", "Ge", "Si", "Ge", "Si", "Si", "Ge", "Ge", "Ge", "Ge", "Ge", "Ge", "Ge", "Ge", "Ge", "Ge", "Ge", "Ge", "Ge", "Ge", "Ge", "Ge", "Ge", "Si", "Ge", "Ge", "Ge", "Si", "Ge", "Ge", "Ge", "Ge", "Ge", "Ge", "Ge", "Ge", "Si", "Si", "Ge", "Ge", "Ge", "Ge", "Ge", "Ge", "Ge", "Ge", "Ge", "Si", "Ge", "Ge", "Ge", "Ge"], "positions_A": [[7.905, 7.917, 0.723], [1.987, 7.929, 2.115], [1.999, 1.986, 3.549], [7.91, 1.986, 4.961], [7.904, 7.896, 6.287], [1.958, 7.906, 7.649], [1.974, 2.012, 9.029], [7.914, 1.992, 10.464], [7.915, 3.955, 0.69], [1.983, 3.944, 2.095], [1.98, 5.93, 3.497], [7.889, 5.927, 4.903], [0.016, 3.974, 6.311], [1.984, 3.964, 7.626], [2.006, 5.9, 9.048], [7.89, 5.922, 10.432], [3.964, 7.941, 0.692], [5.925, 7.897, 2.148], [5.914, 1.996, 3.542], [3.96, 2.013, 4.926], [3.966, 0.018, 6.26], [5.955, 7.883, 7.68], [5.94, 1.986, 9.053], [3.958, 1.987, 10.455], [3.954, 3.932, 0.659], [5.93, 3.976, 2.104], [5.932, 5.92, 3.505], [3.979, 5.902, 4.889], [3.938, 3.942, 6.284], [5.927, 3.987, 7.654], [5.909, 5.927, 9.069], [3.98, 5.926, 10.425], [7.912, 7.907, 11.852], [1.989, 7.904, 13.249], [2.011, 1.972, 14.674], [7.923, 1.943, 16.085], [7.902, 3.964, 11.882], [1.985, 3.967, 13.268], [1.972, 5.943, 14.681], [7.89, 5.971, 16.094], [3.962, 7.875, 11.821], [5.928, 7.884, 13.272], [5.907, 1.961, 14.695], [3.952, 1.968, 16.074], [3.972, 3.996, 11.851], [5.932, 3.986, 13.315], [5.942, 5.952, 14.687], [3.982, 5.945, 16.058], [0.024, 0.007, 17.5], [1.961, 0.004, 18.853], [2.003, 1.947, 20.272], [0.008, 1.975, 21.687], [7.915, 0.006, 23.111], [1.988, 0.009, 24.514], [2.003, 1.975, 25.951], [0.005, 1.948, 27.358], [7.91, 3.95, 17.474], [1.987, 3.952, 18.871], [1.977, 5.966, 20.25], [0.005, 5.939, 21.69], [0.005, 3.951, 23.105], [1.984, 3.948, 24.519], [1.979, 5.939, 25.921], [0.006, 5.966, 27.36], [3.933, 0.024, 17.472], [5.956, 0.013, 18.86], [5.911, 1.973, 20.309], [3.949, 1.97, 21.682], [3.955, 0.028, 23.08], [5.926, 0.01, 24.512], [5.912, 1.971, 25.957], [3.953, 1.974, 27.336], [3.962, 3.932, 17.443], [5.927, 3.944, 18.882], [5.935, 5.94, 20.273], [3.951, 5.944, 21.681], [3.951, 3.93, 23.073], [5.93, 3.947, 24.518], [5.936, 5.944, 25.927], [3.953, 5.94, 27.336], [0.027, 0.007, 28.764], [1.961, 0.011, 30.123], [2.001, 1.941, 31.558], [-0.004, 1.968, 32.961], [7.915, 3.951, 28.748], [1.986, 3.945, 30.154], [1.978, 5.972, 31.516], [0.005, 5.946, 32.954], [3.929, 0.029, 28.736], [5.955, 0.009, 30.118], [5.91, 1.969, 31.569], [3.958, 1.964, 32.955], [3.955, 3.929, 28.718], [5.926, 3.948, 30.149], [5.934, 5.945, 31.54], [3.95, 5.951, 32.947]]}, "run_times": ["r²SCAN+rVV10 relaxation of a strained layer in VASP, 2 runs (32 atoms): 1,491 to 2,482 s each on 16 vCPUs (AMD EPYC, Intel Xeon).", "r²SCAN and HSE06 levels of a strained layer in VASP, 2 runs (32 atoms): 3,359 to 4,076 s each on 16 vCPUs (AMD EPYC).", "r²SCAN levels of a strained layer, without and with spin–orbit coupling, in VASP, 2 runs (32 atoms): 682 to 1,149 s each on 16 vCPUs (Intel Xeon).", "r²SCAN relaxation of the superlattice in VASP (96 atoms): 1,500 s on 60 vCPUs (AMD EPYC)."]}